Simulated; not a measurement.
{"formula": "MgIn2TiO6", "space_group": "R3", "property": "Bader charges", "method": {"name": "r²SCAN, with Bader's analysis of the density", "program": "our DFT code", "known_error": "In our tests on over 100 crystals, our DFT code's and VASP's mean charges of an element differed by 0.01 e in the median, and by about 0.3 e at most, in perchlorates, where our DFT code's match a calculation with all the electrons."}, "notes": ["Sites are numbered by element in the order of the structure's list, and are given only where an element's atoms differ by 0.05 e or more.", "A Bader charge is not an oxidation state: in a salt it's usually smaller, and in an alloy it also counts how the atoms share the space.", "Our own script averages the atoms' charges, and gives any maximum of the density on a bond between two like atoms of a non-metal or metalloid to those atoms.", "The remaining notes are on the crystal's structure and ground state.", "In a wide-gap oxide of Ti, V, Nb, Ta, Mo or W, the gap in r²SCAN is typically 0 to 15% below the measured edge of absorption, by our tests."], "values": {"mean_charges_e": {"Mg": 1.76, "In": 1.96, "Ti": 2.35, "O": -1.34}, "charges_of_unlike_sites_e": {"O1": -1.31, "O2": -1.37}, "mean_basin_volumes_Å3": {"Mg": 4.7, "In": 11.9, "Ti": 6.9, "O": 13.1}}, "structure": {"cell": {"a": 5.292, "c": 14.084}, "sites": [["Mg", "3a", 0, 0, 0], ["In", "3a", 0, 0, 0.2188], ["In", "3a", 0, 0, 0.7144], ["Ti", "3a", 0, 0, 0.502], ["O", "9b", 0.0045, 0.3776, 0.772], ["O", "9b", 0.0237, 0.7215, 0.6011]], "relaxed_in": "r²SCAN", "starting_structure": "a calculated one from the Alexandria database"}, "ground_state": {"method": "r²SCAN", "program": "our DFT code", "energy_above_hull_meV_per_atom": 54, "magnetic_order": "none"}, "run_times": {"this_property": ["Our DFT code, r²SCAN single point with Bader charges (10 atoms, 7×7×7 k-mesh): 17 s on 4 vCPUs (AMD EPYC)."]}}